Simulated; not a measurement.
{"material": "amorphous Be₀.₇In₀.₃O₁.₁₅ on Si", "family": "amorphous insulators on silicon, germanium and other cubic channels", "design": {"channel": "Si", "host": "Be", "guest": "In", "share": 0.3, "nitrogen": 0}, "what": "one periodic stack of amorphous Be₀.₇In₀.₃O₁.₁₅ and Si(001), with two interfaces", "formula": "Be51In22O100Si88", "method": "A stack is periodic, with two abrupt interfaces on Si(001), and has no native oxide, interlayer, hydrogen or fixed charge. The insulator has just enough extra anions to take the electrons of the faces' cut bonds. The insulator was melted and quenched between the faces by the learned potential PET-MAD, with every mass set to 25 u, under restraints that keep the channel whole, its back bonds free of anions, the anions apart and the film unpolarised. Then r²SCAN relaxed it for up to about eight steps at one k-point, with the channel's inner planes held, and lined up the two sides by the potentials at their atoms. The insulator's edges are medians over 6 cells of the glass alone, which PET-MAD quenched and r²SCAN relaxed. They are from PBE0 with 1/ε∞ of exact exchange, in one snapshot of PET-MAD's zero-point and 300 K vibrations. The channel's edges are HSE06's at r²SCAN's lattice, with the valence edge raised as spin–orbit coupling raises r²SCAN's. The code is our DFT code, but for the channel's lattice and spin–orbit shift and the glass's ε∞, which are VASP's.", "check_against_measurements": {"summary": "This method failed its check, against internal photoemission from one group on 12 channels and photoemission from seven groups on silicon. Between channels, a change in the insulator's conduction edge over the channel's valence edge was 0.68 eV off (root mean square), where 0.5 was allowed and predicting no change gives 0.70. A change of insulator was 0.69 eV off for electrons, against 0.64, and 0.87 for holes, against 0.92. Without silica, both were about twice as far off as predicting no change. Against internal photoemission, the conduction edges of insulators other than silica lay 0.5 eV too low on silicon, on average, and 0.5 eV too high on germanium. Barriers for holes were 0.7 eV too high on average, and Al₂O₃'s and HfO₂'s on silicon 0.9 to 2.3 eV too high. Nine of the alloy channels weren't compared, SiGe among them. The channel's gap, which the barrier for electrons subtracts, is unchecked, as are the density, the permittivity and the bonds.", "properties": {}}, "caveats": ["The potential feels no long-range field, and it sets where the ions near the interface end up, and so the interface's dipole. Melting eight pairs again in r²SCAN moved their mean barriers by up to 0.7 eV, and the standard errors leave that out.", "A stack has a gap if r²SCAN gives it over 0.3 eV at its one k-point. The others are averaged in, and the mean is unsound if they are the majority.", "By our own rule, a cell is partly crystallised if its cations' strongest Bragg peak is over half a perfect crystal's. Glassy ones have 0.15 to 0.4 of it, and some lie between.", "The hybrid's gaps of these glasses can miss those of real films by about 2 eV either way. Silica's is 9.9 eV against a measured 8.9 (Afanas'ev and Stesmans, 2000)."], "this_stack": {"electron_barrier_ev": null, "hole_barrier_ev": null, "r2scan_gap_at_one_k_point_ev": 0.073}, "mean_of_all_stacks": {"electron_barrier_ev": null, "hole_barrier_ev": null, "percent_with_a_gap": 0.0}, "partly_crystallised": false, "strongest_bragg_peak_of_the_cations": 0.146, "mean_atom_of_the_channel_faces": {"bonds_to_insulator_anions": 2.062, "bonds_to_insulator_cations": 0.0, "bonds_along_the_face": 0.0, "share_with_under_four_bonds": 0.0}, "largest_force_left_ev_angstrom": 0.542, "quench_ps": 14.4, "structure_from_learned_potential": {"lattice_angstrom": [[10.88, 0.0, 0.0], [0.0, 10.88, 0.0], [0.0, 0.0, 31.497]], "sites_fractional": [["Si", 0.9806, 0.973, 0.439], ["Si", 0.2802, 0.271, 0.4274], ["Si", 0.0771, 0.5114, 0.4565], ["Si", 0.2584, 0.7323, 0.4355], ["Si", 0.5267, 0.0248, 0.433], ["Si", 0.7439, 0.2235, 0.439], ["Si", 0.4945, 0.4772, 0.4343], ["Si", 0.761, 0.7773, 0.4268], ["Si", 0.1246, 0.388, 0.3922], ["Si", 0.3858, 0.127, 0.3873], ["Si", 0.1374, 0.8792, 0.3953], ["Si", 0.3866, 0.6209, 0.3889], ["Si", 0.6402, 0.371, 0.393], ["Si", 0.8833, 0.1223, 0.3926], ["Si", 0.625, 0.8868, 0.385], ["Si", 0.8716, 0.634, 0.3864], ["Si", 0.0021, 0.2545, 0.3488], ["Si", 0.2525, 0.0018, 0.3473], ["Si", 0.0091, 0.755, 0.3478], ["Si", 0.2512, 0.5036, 0.346], ["Si", 0.5086, 0.2559, 0.3459], ["Si", 0.7573, 0.0074, 0.3449], ["Si", 0.5024, 0.7524, 0.3454], ["Si", 0.7522, 0.5001, 0.3466], ["Si", 0.125, 0.125, 0.3022], ["Si", 0.375, 0.375, 0.3022], ["Si", 0.125, 0.625, 0.3022], ["Si", 0.375, 0.875, 0.3022], ["Si", 0.625, 0.125, 0.3022], ["Si", 0.875, 0.375, 0.3022], ["Si", 0.625, 0.625, 0.3022], ["Si", 0.875, 0.875, 0.3022], ["Si", 0.0, 0.0, 0.2591], ["Si", 0.25, 0.25, 0.2591], ["Si", 0.0, 0.5, 0.2591], ["Si", 0.25, 0.75, 0.2591], ["Si", 0.5, 0.0, 0.2591], ["Si", 0.75, 0.25, 0.2591], ["Si", 0.5, 0.5, 0.2591], ["Si", 0.75, 0.75, 0.2591], ["Si", 0.125, 0.375, 0.2159], ["Si", 0.375, 0.125, 0.2159], ["Si", 0.125, 0.875, 0.2159], ["Si", 0.375, 0.625, 0.2159], ["Si", 0.625, 0.375, 0.2159], ["Si", 0.875, 0.125, 0.2159], ["Si", 0.625, 0.875, 0.2159], ["Si", 0.875, 0.625, 0.2159], ["Si", 0.0, 0.25, 0.1727], ["Si", 0.25, 0.0, 0.1727], ["Si", 0.0, 0.75, 0.1727], ["Si", 0.25, 0.5, 0.1727], ["Si", 0.5, 0.25, 0.1727], ["Si", 0.75, 0.0, 0.1727], ["Si", 0.5, 0.75, 0.1727], ["Si", 0.75, 0.5, 0.1727], ["Si", 0.125, 0.125, 0.1295], ["Si", 0.375, 0.375, 0.1295], ["Si", 0.125, 0.625, 0.1295], ["Si", 0.375, 0.875, 0.1295], ["Si", 0.625, 0.125, 0.1295], ["Si", 0.875, 0.375, 0.1295], ["Si", 0.625, 0.625, 0.1295], ["Si", 0.875, 0.875, 0.1295], ["Si", 0.0017, 0.9977, 0.0859], ["Si", 0.2503, 0.2496, 0.0858], ["Si", 0.9942, 0.5044, 0.0881], ["Si", 0.2521, 0.7483, 0.0872], ["Si", 0.499, 0.9998, 0.0853], ["Si", 0.7535, 0.2478, 0.0889], ["Si", 0.4973, 0.5025, 0.0865], ["Si", 0.7475, 0.7522, 0.0846], ["Si", 0.1179, 0.3777, 0.0477], ["Si", 0.3735, 0.1249, 0.0414], ["Si", 0.1298, 0.8725, 0.0441], ["Si", 0.3703, 0.6222, 0.0425], ["Si", 0.6284, 0.3746, 0.0486], ["Si", 0.8742, 0.1237, 0.0452], ["Si", 0.6207, 0.8738, 0.0402], ["Si", 0.8742, 0.6264, 0.0423], ["Si", 0.9773, 0.2726, 0.0041], ["Si", 0.2665, 0.9784, 0.9981], ["Si", 0.0253, 0.7292, 0.0009], ["Si", 0.2215, 0.5111, 0.0021], ["Si", 0.5273, 0.2363, 0.0045], ["Si", 0.7306, 0.0253, 0.0003], ["Si", 0.4714, 0.7646, 0.9976], ["Si", 0.7638, 0.4763, 0.0024], ["In", 0.7858, 0.6925, 0.519], ["O", 0.8122, 0.338, 0.8824], ["O", 0.3433, 0.6199, 0.5686], ["O", 0.1265, 0.6113, 0.7772], ["Be", 0.0248, 0.8793, 0.6534], ["O", 0.0647, 0.0117, 0.6519], ["O", 0.2231, 0.1322, 0.7012], ["O", 0.983, 0.4806, 0.8416], ["In", 0.3328, 0.548, 0.5076], ["Be", 0.0977, 0.1189, 0.5523], ["Be", 0.43, 0.5025, 0.5803], ["O", 0.4173, 0.0705, 0.85], ["Be", 0.9641, 0.636, 0.8642], ["O", 0.3716, 0.3898, 0.545], ["Be", 0.3802, 0.7343, 0.5924], ["O", 0.1124, 0.2562, 0.541], ["O", 0.8898, 0.5734, 0.9027], ["Be", 0.4726, 0.2868, 0.5396], ["O", 0.9692, 0.0617, 0.567], ["Be", 0.8979, 0.8075, 0.5909], ["Be", 0.3557, 0.5106, 0.8677], ["O", 0.0045, 0.4241, 0.7376], ["Be", 0.6186, 0.4689, 0.5284], ["In", 0.2134, 0.4404, 0.7583], ["O", 0.5943, 0.6287, 0.7896], ["Be", 0.8963, 0.4727, 0.5228], ["Be", 0.7464, 0.3614, 0.8392], ["O", 0.3788, 0.7622, 0.78], ["O", 0.7871, 0.2993, 0.7988], ["In", 0.3516, 0.5566, 0.6739], ["O", 0.2694, 0.4279, 0.9647], ["Be", 0.0667, 0.9865, 0.6017], ["Be", 0.4328, 0.6225, 0.7824], ["O", 0.383, 0.8638, 0.5722], ["In", 0.1706, 0.1848, 0.9215], ["Be", 0.9414, 0.9731, 0.5277], ["Be", 0.8347, 0.124, 0.5823], ["Be", 0.4338, 0.2123, 0.8731], ["O", 0.0297, 0.8416, 0.6066], ["Be", 0.4705, 0.4083, 0.7352], ["O", 0.5674, 0.863, 0.7283], ["O", 0.7123, 0.046, 0.5634], ["Be", 0.2886, 0.0188, 0.841], ["O", 0.4313, 0.5353, 0.8251], ["Be", 0.4951, 0.3482, 0.6487], ["Be", 0.1729, 0.3032, 0.5011], ["O", 0.5173, 0.5279, 0.4829], ["In", 0.9376, 0.5595, 0.7788], ["Be", 0.6555, 0.5159, 0.7674], ["O", 0.5694, 0.6706, 0.8789], ["O", 0.8628, 0.8613, 0.5405], ["O", 0.3828, 0.9997, 0.7481], ["O", 0.711, 0.5121, 0.9551], ["O", 0.4269, 0.1741, 0.5677], ["O", 0.512, 0.703, 0.9534], ["O", 0.9955, 0.1224, 0.7939], ["O", 0.7585, 0.5039, 0.5233], ["Be", 0.5718, 0.5822, 0.8404], ["O", 0.3471, 0.9869, 0.6411], ["Be", 0.677, 0.2677, 0.7651], ["Be", 0.1175, 0.4282, 0.8416], ["In", 0.4833, 0.8277, 0.5155], ["O", 0.6291, 0.1329, 0.9904], ["Be", 0.3228, 0.104, 0.665], ["Be", 0.1261, 0.8314, 0.8539], ["O", 0.6794, 0.739, 0.4676], ["O", 0.1414, 0.94, 0.7481], ["O", 0.6352, 0.7909, 0.5548], ["Be", 0.7706, 0.9834, 0.6475], ["O", 0.9651, 0.7986, 0.9622], ["O", 0.3693, 0.2993, 0.7416], ["Be", 0.309, 0.9728, 0.5915], ["O", 0.0109, 0.0085, 0.4874], ["O", 0.3955, 0.438, 0.6236], ["In", 0.2044, 0.7612, 0.7487], ["Be", 0.0901, 0.0021, 0.7917], ["O", 0.0604, 0.184, 0.8684], ["O", 0.9768, 0.4613, 0.5646], ["O", 0.5597, 0.8988, 0.9005], ["Be", 0.2992, 0.275, 0.6986], ["O", 0.2135, 0.09, 0.8077], ["O", 0.8369, 0.3617, 0.6533], ["O", 0.2534, 0.8938, 0.8574], ["O", 0.6364, 0.449, 0.8455], ["O", 0.6314, 0.1248, 0.447], ["O", 0.371, 0.8736, 0.9893], ["O", 0.566, 0.5353, 0.5695], ["O", 0.4477, 0.4739, 0.9078], ["Be", 0.7576, 0.2994, 0.6149], ["Be", 0.046, 0.3427, 0.5736], ["O", 0.3367, 0.6668, 0.8907], ["Be", 0.4613, 0.8851, 0.7669], ["In", 0.4839, 0.8744, 0.6668], ["In", 0.4134, 0.163, 0.7868], ["O", 0.2224, 0.4012, 0.6921], ["Be", 0.0705, 0.6786, 0.6703], ["O", 0.9941, 0.7884, 0.6902], ["Be", 0.0863, 0.1153, 0.6812], ["In", 0.0351, 0.398, 0.669], ["O", 0.5757, 0.2046, 0.8901], ["O", 0.7694, 0.5488, 0.7415], ["O", 0.207, 0.028, 0.956], ["Be", 0.8997, 0.4498, 0.8809], ["In", 0.2881, 0.2842, 0.5962], ["O", 0.2076, 0.6814, 0.6876], ["Be", 0.8388, 0.8451, 0.9489], ["O", 0.5265, 0.4337, 0.6893], ["O", 0.0309, 0.2281, 0.9606], ["In", 0.6642, 0.05, 0.7211], ["O", 0.7464, 0.7515, 0.933], ["O", 0.6048, 0.1415, 0.7745], ["O", 0.6004, 0.3211, 0.5269], ["O", 0.191, 0.0417, 0.5784], ["O", 0.5596, 0.8937, 0.8099], ["Be", 0.2475, 0.0269, 0.7367], ["O", 0.8603, 0.6641, 0.5841], ["O", 0.813, 0.9563, 0.6953], ["O", 0.8724, 0.8673, 0.4432], ["O", 0.2227, 0.2134, 0.4697], ["O", 0.4975, 0.3267, 0.9658], ["Be", 0.9345, 0.8151, 0.8054], ["O", 0.1108, 0.3117, 0.6164], ["O", 0.445, 0.7099, 0.6383], ["O", 0.1251, 0.6214, 0.9877], ["O", 0.2128, 0.4895, 0.8692], ["O", 0.8843, 0.6946, 0.8246], ["O", 0.8089, 0.1276, 0.6351], ["O", 0.8025, 0.2626, 0.4834], ["Be", 0.1152, 0.1934, 0.8205], ["Be", 0.5104, 0.4042, 0.8176], ["Be", 0.7844, 0.6183, 0.9287], ["O", 0.017, 0.5741, 0.6429], ["O", 0.9508, 0.5275, 0.4813], ["O", 0.7794, 0.8705, 0.6157], ["O", 0.1738, 0.4466, 0.4908], ["Be", 0.844, 0.2176, 0.6738], ["Be", 0.9574, 0.5664, 0.5973], ["In", 0.6224, 0.0381, 0.8613], ["In", 0.6663, 0.6572, 0.6078], ["O", 0.3835, 0.2305, 0.6581], ["O", 0.3369, 0.2538, 0.9094], ["Be", 0.7366, 0.2791, 0.5268], ["In", 0.5818, 0.1261, 0.6013], ["O", 0.3841, 0.3746, 0.4424], ["O", 0.3853, 0.5389, 0.7435], ["O", 0.8076, 0.265, 0.5699], ["In", 0.7137, 0.5019, 0.6761], ["In", 0.6228, 0.3747, 0.9124], ["Be", 0.2012, 0.6266, 0.8821], ["In", 0.6885, 0.7848, 0.7765], ["O", 0.987, 0.2098, 0.6923], ["In", 0.4292, 0.8171, 0.8594], ["O", 0.3358, 0.7342, 0.4816], ["In", 0.8769, 0.1324, 0.8545], ["In", 0.9296, 0.255, 0.7546], ["O", 0.6086, 0.0147, 0.6563], ["O", 0.141, 0.645, 0.4491], ["O", 0.0372, 0.8954, 0.8221], ["O", 0.1449, 0.3314, 0.8069], ["Be", 0.8955, 0.8609, 0.7154], ["Be", 0.6146, 0.7721, 0.9152], ["Be", 0.7333, 0.9052, 0.568], ["O", 0.09, 0.7065, 0.8727], ["O", 0.7595, 0.2249, 0.7198], ["Be", 0.4613, 0.6205, 0.9135], ["O", 0.431, 0.2986, 0.8319], ["O", 0.796, 0.9761, 0.9588], ["O", 0.8636, 0.8384, 0.7632], ["O", 0.6155, 0.299, 0.6265], ["Be", 0.3754, 0.3714, 0.937], ["O", 0.8684, 0.3721, 0.9943], ["O", 0.5816, 0.3927, 0.769], ["O", 0.4671, 0.967, 0.4747]]}, "structure_after_r2scan": {"lattice_angstrom": [[10.88, 0.0, 0.0], [0.0, 10.88, 0.0], [0.0, 0.0, 31.497]], "sites_fractional": [["Si", 0.9732, 0.9747, 0.4391], ["Si", 0.2767, 0.265, 0.426], ["Si", 0.0717, 0.498, 0.4509], ["Si", 0.2405, 0.7278, 0.4335], ["Si", 0.5202, 0.0174, 0.4306], ["Si", 0.7334, 0.22, 0.4388], ["Si", 0.4818, 0.4793, 0.4333], ["Si", 0.7591, 0.7744, 0.4254], ["Si", 0.1242, 0.3808, 0.3885], ["Si", 0.383, 0.1228, 0.3852], ["Si", 0.1309, 0.8819, 0.3951], ["Si", 0.3789, 0.6225, 0.3883], ["Si", 0.6344, 0.3728, 0.3942], ["Si", 0.8787, 0.1239, 0.3929], ["Si", 0.6231, 0.8829, 0.3828], ["Si", 0.8673, 0.6345, 0.3839], ["Si", 0.9985, 0.2504, 0.3476], ["Si", 0.2493, 0.9992, 0.3464], ["Si", 0.0087, 0.7555, 0.3474], ["Si", 0.2503, 0.5022, 0.3451], ["Si", 0.5075, 0.2558, 0.3461], ["Si", 0.7563, 0.0073, 0.3448], ["Si", 0.4988, 0.7495, 0.3448], ["Si", 0.7492, 0.4955, 0.3465], ["Si", 0.125, 0.125, 0.3022], ["Si", 0.375, 0.375, 0.3022], ["Si", 0.125, 0.625, 0.3022], ["Si", 0.375, 0.875, 0.3022], ["Si", 0.625, 0.125, 0.3022], ["Si", 0.875, 0.375, 0.3022], ["Si", 0.625, 0.625, 0.3022], ["Si", 0.875, 0.875, 0.3022], ["Si", 0.0, 0.0, 0.2591], ["Si", 0.25, 0.25, 0.2591], ["Si", 0.0, 0.5, 0.2591], ["Si", 0.25, 0.75, 0.2591], ["Si", 0.5, 0.0, 0.2591], ["Si", 0.75, 0.25, 0.2591], ["Si", 0.5, 0.5, 0.2591], ["Si", 0.75, 0.75, 0.2591], ["Si", 0.125, 0.375, 0.2159], ["Si", 0.375, 0.125, 0.2159], ["Si", 0.125, 0.875, 0.2159], ["Si", 0.375, 0.625, 0.2159], ["Si", 0.625, 0.375, 0.2159], ["Si", 0.875, 0.125, 0.2159], ["Si", 0.625, 0.875, 0.2159], ["Si", 0.875, 0.625, 0.2159], ["Si", 0.0, 0.25, 0.1727], ["Si", 0.25, 0.0, 0.1727], ["Si", 0.0, 0.75, 0.1727], ["Si", 0.25, 0.5, 0.1727], ["Si", 0.5, 0.25, 0.1727], ["Si", 0.75, 0.0, 0.1727], ["Si", 0.5, 0.75, 0.1727], ["Si", 0.75, 0.5, 0.1727], ["Si", 0.125, 0.125, 0.1295], ["Si", 0.375, 0.375, 0.1295], ["Si", 0.125, 0.625, 0.1295], ["Si", 0.375, 0.875, 0.1295], ["Si", 0.625, 0.125, 0.1295], ["Si", 0.875, 0.375, 0.1295], ["Si", 0.625, 0.625, 0.1295], ["Si", 0.875, 0.875, 0.1295], ["Si", 0.9994, 0.9998, 0.0854], ["Si", 0.2485, 0.2509, 0.0851], ["Si", 0.9934, 0.5044, 0.0873], ["Si", 0.2496, 0.7501, 0.0867], ["Si", 0.4971, 0.0009, 0.0847], ["Si", 0.7525, 0.2489, 0.0881], ["Si", 0.4959, 0.503, 0.0863], ["Si", 0.7456, 0.754, 0.0842], ["Si", 0.1143, 0.3757, 0.0459], ["Si", 0.3705, 0.1254, 0.0405], ["Si", 0.1253, 0.8734, 0.0435], ["Si", 0.3673, 0.6219, 0.0424], ["Si", 0.6252, 0.3748, 0.0478], ["Si", 0.8713, 0.1236, 0.0434], ["Si", 0.6175, 0.874, 0.0392], ["Si", 0.8703, 0.626, 0.0421], ["Si", 0.9731, 0.2719, 0.001], ["Si", 0.2643, 0.9766, 0.9973], ["Si", 0.0195, 0.7306, 0.9999], ["Si", 0.2157, 0.515, 0.0013], ["Si", 0.5243, 0.2374, 0.0031], ["Si", 0.7252, 0.0263, 0.9984], ["Si", 0.4675, 0.7631, 0.9969], ["Si", 0.7609, 0.4753, 0.0015], ["In", 0.7456, 0.6943, 0.5215], ["O", 0.8022, 0.3363, 0.8804], ["O", 0.3467, 0.6309, 0.5678], ["O", 0.1038, 0.6153, 0.7721], ["Be", 0.0008, 0.8809, 0.6529], ["O", 0.0452, 0.0123, 0.6521], ["O", 0.199, 0.1405, 0.703], ["O", 0.9722, 0.4785, 0.8404], ["In", 0.319, 0.5507, 0.5085], ["Be", 0.0716, 0.1245, 0.5517], ["Be", 0.4275, 0.5106, 0.581], ["O", 0.3957, 0.0794, 0.8491], ["Be", 0.954, 0.6337, 0.8633], ["O", 0.3626, 0.3971, 0.5462], ["Be", 0.3651, 0.7447, 0.5952], ["O", 0.0869, 0.2585, 0.5364], ["O", 0.8832, 0.5706, 0.9022], ["Be", 0.4597, 0.2908, 0.5409], ["O", 0.9431, 0.0659, 0.5666], ["Be", 0.8711, 0.8108, 0.589], ["Be", 0.3469, 0.4769, 0.8626], ["O", 0.9868, 0.4235, 0.7351], ["Be", 0.619, 0.4648, 0.5336], ["In", 0.1923, 0.4449, 0.7561], ["O", 0.5781, 0.6312, 0.788], ["Be", 0.8835, 0.4738, 0.5157], ["Be", 0.733, 0.3617, 0.838], ["O", 0.3598, 0.7614, 0.7742], ["O", 0.7712, 0.3058, 0.796], ["In", 0.3341, 0.5628, 0.6737], ["O", 0.2624, 0.4323, 0.9637], ["Be", 0.0403, 0.992, 0.6016], ["Be", 0.4146, 0.6252, 0.7805], ["O", 0.3501, 0.8713, 0.5734], ["In", 0.1651, 0.178, 0.9205], ["Be", 0.9175, 0.9755, 0.5277], ["Be", 0.8099, 0.1266, 0.5837], ["Be", 0.4198, 0.2167, 0.8725], ["O", 0.0, 0.8483, 0.6053], ["Be", 0.4532, 0.4115, 0.7345], ["O", 0.5563, 0.865, 0.7311], ["O", 0.6855, 0.0527, 0.5629], ["Be", 0.2704, 0.0271, 0.8347], ["O", 0.417, 0.5392, 0.8234], ["Be", 0.4794, 0.3544, 0.649], ["Be", 0.1596, 0.2999, 0.4985], ["O", 0.4952, 0.5375, 0.4803], ["In", 0.9194, 0.555, 0.7782], ["Be", 0.6406, 0.5172, 0.7676], ["O", 0.5509, 0.6778, 0.8768], ["O", 0.8331, 0.8664, 0.5394], ["O", 0.3625, 0.9897, 0.7407], ["O", 0.7052, 0.5131, 0.9545], ["O", 0.4092, 0.179, 0.5677], ["O", 0.5056, 0.7, 0.9524], ["O", 0.9815, 0.1214, 0.7911], ["O", 0.7466, 0.5054, 0.5174], ["Be", 0.5542, 0.5881, 0.8393], ["O", 0.3182, 0.9941, 0.642], ["Be", 0.6605, 0.2713, 0.7635], ["Be", 0.1062, 0.4276, 0.8401], ["In", 0.443, 0.8357, 0.5174], ["O", 0.6252, 0.1351, 0.9873], ["Be", 0.2972, 0.1086, 0.6675], ["Be", 0.1085, 0.8324, 0.8505], ["O", 0.674, 0.731, 0.4636], ["O", 0.1132, 0.942, 0.7463], ["O", 0.6026, 0.8002, 0.5527], ["Be", 0.7432, 0.9794, 0.6475], ["O", 0.9548, 0.7964, 0.9612], ["O", 0.3521, 0.3039, 0.7404], ["Be", 0.2784, 0.9789, 0.5938], ["O", 0.9953, 0.0074, 0.4882], ["O", 0.3828, 0.447, 0.6237], ["In", 0.185, 0.7665, 0.7453], ["Be", 0.0412, 0.9895, 0.786], ["O", 0.0655, 0.1663, 0.8642], ["O", 0.9623, 0.4719, 0.5583], ["O", 0.5478, 0.9026, 0.9033], ["Be", 0.2772, 0.279, 0.6986], ["O", 0.2151, 0.1001, 0.7955], ["O", 0.8139, 0.3634, 0.6517], ["O", 0.2329, 0.9007, 0.8491], ["O", 0.6249, 0.4539, 0.844], ["O", 0.6235, 0.1177, 0.4445], ["O", 0.3683, 0.8722, 0.9878], ["O", 0.5673, 0.5392, 0.5721], ["O", 0.4339, 0.4756, 0.9052], ["Be", 0.7326, 0.3119, 0.6131], ["Be", 0.0292, 0.3517, 0.5686], ["O", 0.3182, 0.6851, 0.8951], ["Be", 0.4415, 0.8843, 0.7666], ["In", 0.441, 0.8876, 0.6768], ["In", 0.4021, 0.1741, 0.7864], ["O", 0.203, 0.4049, 0.6898], ["Be", 0.0493, 0.6773, 0.6679], ["O", 0.9711, 0.7848, 0.6882], ["Be", 0.0654, 0.1142, 0.6826], ["In", 0.0149, 0.3976, 0.6665], ["O", 0.5647, 0.2123, 0.8857], ["O", 0.7543, 0.5432, 0.7413], ["O", 0.2049, 0.0229, 0.9544], ["Be", 0.8904, 0.4475, 0.8803], ["In", 0.2743, 0.2923, 0.5973], ["O", 0.1876, 0.6858, 0.6838], ["Be", 0.8291, 0.8442, 0.9473], ["O", 0.5139, 0.4342, 0.6894], ["O", 0.0201, 0.2288, 0.9559], ["In", 0.6486, 0.0471, 0.7217], ["O", 0.7383, 0.7517, 0.9292], ["O", 0.5869, 0.146, 0.7733], ["O", 0.5878, 0.3236, 0.5269], ["O", 0.1639, 0.0473, 0.5779], ["O", 0.5313, 0.898, 0.8118], ["Be", 0.2231, 0.0387, 0.7448], ["O", 0.8354, 0.6669, 0.583], ["O", 0.7917, 0.9496, 0.6939], ["O", 0.8678, 0.8672, 0.4402], ["O", 0.2155, 0.2099, 0.4679], ["O", 0.4912, 0.328, 0.9643], ["Be", 0.9117, 0.8074, 0.805], ["O", 0.0934, 0.3238, 0.6115], ["O", 0.4277, 0.7249, 0.641], ["O", 0.1202, 0.6246, 0.9865], ["O", 0.2052, 0.4917, 0.8657], ["O", 0.866, 0.688, 0.8243], ["O", 0.7835, 0.121, 0.6352], ["O", 0.788, 0.2516, 0.4843], ["Be", 0.1064, 0.1902, 0.815], ["Be", 0.4994, 0.4094, 0.8166], ["Be", 0.7789, 0.6187, 0.9283], ["O", 0.9973, 0.5739, 0.6394], ["O", 0.9386, 0.4956, 0.4709], ["O", 0.7462, 0.8678, 0.614], ["O", 0.1686, 0.4442, 0.4871], ["Be", 0.8203, 0.2166, 0.6721], ["Be", 0.936, 0.5695, 0.5938], ["In", 0.614, 0.0399, 0.8653], ["In", 0.6478, 0.678, 0.614], ["O", 0.3612, 0.2339, 0.658], ["O", 0.3272, 0.2576, 0.909], ["Be", 0.7204, 0.2704, 0.5273], ["In", 0.557, 0.1239, 0.6047], ["O", 0.3803, 0.368, 0.4388], ["O", 0.3677, 0.5402, 0.7416], ["O", 0.7896, 0.2682, 0.5706], ["In", 0.6969, 0.5064, 0.6773], ["In", 0.6125, 0.3799, 0.9118], ["Be", 0.1959, 0.6298, 0.8803], ["In", 0.667, 0.7926, 0.7815], ["O", 0.9646, 0.2109, 0.6896], ["In", 0.4074, 0.8325, 0.8647], ["O", 0.3053, 0.7348, 0.4812], ["In", 0.8736, 0.1316, 0.8576], ["In", 0.9109, 0.2559, 0.7529], ["O", 0.5804, 0.0111, 0.6582], ["O", 0.1212, 0.6376, 0.4419], ["O", 0.0098, 0.8936, 0.821], ["O", 0.1288, 0.3318, 0.8044], ["Be", 0.8718, 0.8537, 0.7147], ["Be", 0.6023, 0.7703, 0.9148], ["Be", 0.704, 0.9115, 0.5657], ["O", 0.0802, 0.7051, 0.8688], ["O", 0.7394, 0.2239, 0.7182], ["Be", 0.4419, 0.6239, 0.9113], ["O", 0.4103, 0.3129, 0.8329], ["O", 0.7873, 0.9764, 0.9561], ["O", 0.8424, 0.8358, 0.763], ["O", 0.5927, 0.3019, 0.6244], ["Be", 0.3668, 0.3736, 0.9369], ["O", 0.8648, 0.3722, 0.9917], ["O", 0.5637, 0.3949, 0.7684], ["O", 0.4515, 0.9576, 0.47]]}, "definitions": "The barrier for holes is the channel's valence edge less the insulator's, and that for electrons is the insulator's conduction edge less the channel's. By our own rule, the glass's valence edge passes over one filled level for every 20 anions, which in oxides usually puts it 0.2 to 0.7 eV under the highest, and with nitrogen can put it further. Its conduction edge passes over up to as many empty levels that are spread over fewer than ten atoms.", "notes_on_the_results": {"why_null": "Most of this design's stacks have no gap, so charge can cross their interfaces and pin the line-up. The mean barriers are left null, as are those of each stack with no gap."}, "run_times": ["r²SCAN and HSE06 on the channel's crystal in our DFT code (8 atoms): 26 s on 16 vCPUs (Intel Xeon).", "melt, quench and vibrations of the glass with PET-MAD, 6 runs (142 atoms): 2,126 to 3,503 s each on 4 vCPUs (AMD EPYC, Intel Xeon).", "r²SCAN relaxation of the glass in our DFT code, 6 runs (142 atoms): 213 to 849 s each on 16 vCPUs (AMD EPYC).", "levels of the glass in our DFT code, once with HSE06 and twice with dielectric-dependent PBE0, 6 runs (142 atoms): 196 to 513 s each on 16 vCPUs (AMD EPYC).", "melt and quench of the insulator on the channel with PET-MAD, 10 runs (261 atoms): 742 to 6,594 s each on 16 vCPUs (AMD EPYC, Intel Xeon).", "r²SCAN relaxation of the stack in our DFT code, 10 runs (261 atoms): 170 to 420 s each on 16 vCPUs (AMD EPYC, Intel Xeon)."]}